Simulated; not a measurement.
{"formula": "TiTaMn2", "space_group": "Fm-3m", "property": "magnetocrystalline anisotropy and orbital moments", "method": {"name": "r²SCAN with spin–orbit coupling, by second variation with a local stand-in for r²SCAN's exchange–correlation kernel in the spins' response", "program": "dft", "known_error": "We haven't tested its orbital moments against measurements."}, "notes": ["In the calculated order, spins are opposed in all of the Mn–Ti pairs at 2.61 Å and in none of the Mn–Mn pairs at 3.01 Å. The real crystal's pattern can be another.", "Orbital moments are means over a site's atoms, within atomic spheres, in second variation, and positive where parallel to the atom's spin.", "The finest k-mesh has 729 points, with 43 empty bands and a smearing of 0.1 eV.", "The remaining notes are on the crystal's structure and ground state.", "r²SCAN can give a metal moments that are too large, or that the real one lacks, and can choose the wrong order."], "structure": {"cell": {"a": 6.019}, "sites": [["Ti", "4a", 0, 0, 0], ["Ta", "4b", 0.5, 0.5, 0.5], ["Mn", "8c", 0.25, 0.25, 0.25]], "relaxed_in": "r²SCAN", "starting_structure": "a calculated one from the Open Quantum Materials Database"}, "values": {"anisotropy_constant_MJ_per_m3": null, "spin_magnetisation_T": 0.13, "orbital_moments_μB": {"spins along a": {"Ti": -0.015, "Ta": -0.02, "Mn": 0.015}}}, "ground_state": {"method": "r²SCAN", "program": "dft", "energy_above_hull_meV_per_atom": 4, "magnetic_order": "ferrimagnetic"}, "notes_on_the_results": {"notes": ["Spin–orbit coupling is added to the collinear state by second variation. In r²SCAN the spin moments within atomic spheres are Ti −0.36, Ta −0.23, Mn 0.73 μB.", "The crystal and its order are cubic, so to second order in the coupling no direction is favoured. The fourth-order constant that is left isn't calculated. In a metal it is usually some hundredths of a MJ/m³, but can be much more where an atom has a large orbital moment."]}, "run_times": {"this_property": ["r²SCAN single point with force-theorem magnetic anisotropy (4 atoms, 9×9×9 k-mesh, spin-polarised): 15 s on 4 vCPUs (AMD EPYC)."]}}